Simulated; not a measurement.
{"formula": "CrF3", "space_group": "R-3c", "property": "a structure, formation energy and energy above competing phases from up to four learned potentials", "method": {"name": "a look by learned potentials, starting from the crystal as relaxed in r²SCAN+U (U = 1 eV on Cr)", "program": "UPET 0.3.1; MACE 0.3.16; ASE 3.30", "run_in": "the learned potential PET-OMATPES", "as_run": ["Learned potentials relaxed the crystal again, with its symmetry kept, so the structure and all values here come from their relaxations and not from DFT's. They give no moments and no gap. This is PET-OMATPES's structure."], "in_general": "Up to four learned potentials, and not DFT, relax the crystal, its elements and its likeliest competing phases: PET-MAD 1.6 and PET-OMATPES, which learned r²SCAN, and PET-OMat and MACE-MPA-0, which learned PBE. The first that suits it gives the values. None has dispersion or tells magnetic orders apart. For nine in ten dense, nonmagnetic crystals, volume was within 1% of r²SCAN's, and energy above competing phases within 25 meV per atom. ASE relaxes each structure, and our own scripts compare their energies. A gas is taken as a solid, with a fixed correction to r²SCAN's gas in the potentials that learned that functional."}, "notes": ["potential | learned from | space group | volume (Å³ per atom) | formation energy (eV per atom) | height above the lowest mixture (meV per atom) | height above the formula's lowest other listed structure (meV per atom)", "Fixed settings of the potentials' relaxations of a crystal and its competing phases, unless a run says otherwise: BFGS moves the atoms and the cell together, in steps of up to 0.15 Å, until the forces are under 0.003 eV/Å or ten energies in a row lie within 0.04 meV per atom. It stops after 300 steps, or fewer in a cell of over 20 atoms, and has then settled only if its energy moved by under 2 meV per atom in the last fifth of those steps."], "caution": "Some of these results are doubtful; see the notes after them.", "structure": {"cell": {"a": 4.916, "c": 13.296}, "sites": [["Cr", "6b", 0, 0, 0], ["F", "18e", 0.3685, 0, 0.25]], "relaxed_in": "r²SCAN+U (U = 1 eV on Cr)", "starting_structure": "a measured one from the Crystallography Open Database"}, "values": {"volume_in_a_learned_potential_at_its_own_relaxed_structure_in_Å³_per_atom": 11.44, "formation_energy_in_a_learned_potential_at_its_own_relaxed_structures_in_eV_per_atom": -3.136, "energy_above_competing_phases_in_a_learned_potential_at_its_own_relaxed_structures_in_meV_per_atom": -198}, "notes_on_the_results": {"notes": ["Learned potentials relaxed the crystal again, with its symmetry kept, so the structure and all values here come from their relaxations and not from DFT's. They give no moments and no gap. This is PET-OMATPES's structure.", "Relaxed CrF₃: space group R-3c, 8 atoms in the primitive cell, 11.44 Å³ per atom, 3.96 g/cm³", "{\"group\": \"R-3c\", \"cell\": {\"a\": 4.884, \"c\": 13.29}, \"sites\": [[\"Cr\", \"6b\", 0, 0, 0], [\"F\", \"18e\", 0.3634, 0, 0.25]]}", "Neighbours: Cr has 6 F at 1.91 Å [CrF₆ octahedron]. F has 2 Cr at 1.91 Å (139° apart). The shortest Cr–Cr distance is 3.59 Å.", "PET-OMATPES | r²SCAN | R-3c | 11.44 | −3.136 | −198 | −7", "PET-OMat | PBE | R-3c | 12.81 | not given | not given | −1", "MACE-MPA-0 | PBE | R-3c | 12.75 | not given | not given | −3", "Each potential's energies are on its own scale. It relaxed the elements too, and the listed phases that were likeliest to compete: 3 compounds of other formulas and 2 other structures of this formula. In PET-OMATPES the energy above these competing phases is −198 meV per atom, which is the height above the mixture.", "PET-MAD is left out, since it learned from calculations without spin. PET-OMat and MACE-MPA-0 learned the oxides and fluorides of Cr with a Hubbard U and the metal without, so those energies can't be compared. Given the above, the following numbers count as no result, and can be far off. PET-MAD gave a volume of 11.60 Å³ per atom, a formation energy of −2.511 eV per atom, a height of −111 meV per atom above the lowest mixture and a height of −2 meV per atom above the formula's lowest other listed structure. PET-OMat gave a formation energy of −2.192 eV per atom and a height of −178 meV per atom above the lowest mixture. MACE-MPA-0 gave a formation energy of −2.168 eV per atom and a height of −166 meV per atom above the lowest mixture.", "In PET-OMATPES, PET-OMat and MACE-MPA-0, the lowest mixture is 56% Cr₂F₇ (structure by analogy, space group P2_1) and 44% Cr₂F₅ (from the Materials Project, space group C2/c), by atoms. In PET-MAD, it is 96% Cr₂F₇ (structure by analogy, space group Imma) and 4% elemental Cr (space group Im-3m), by atoms. In each potential, the formula's lowest other listed structure is CrF₃ (structure by analogy, space group Pnma).", "PET-OMATPES learned plain r²SCAN, with no Hubbard U and no fitted references, so its energies aren't on the scale of a ground state in r²SCAN+U. In PET-OMat and MACE-MPA-0, which learned PBE, the volume is at least 11% larger than in PET-OMATPES, which learned r²SCAN, where about 2% is usual.", "Relaxing the crystal took 11 steps in PET-OMATPES (from PET-OMat's result), 14 steps in PET-OMat and 14 steps in MACE-MPA-0."]}, "run_times": {"this_calculation": ["The learned potentials MACE-MPA-0, PET-MAD, PET-OMat and PET-OMATPES, relaxation in each, 10 runs: from 23 s (1 atom) to 1.9 min (36 atoms) on 4 vCPUs (AMD EPYC), summing to 7.2 min."]}}